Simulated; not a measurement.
{"formula": "ZnGa2S4", "space_group": "I-4", "property": "shifts of the vibrations at Γ with pressure", "method": {"name": "harmonic modes at Γ, from force constants by perturbation theory in r²SCAN, in cells with 2% less and more volume, with the shape and atoms relaxed", "program": "The DFT code, with our own scripts for the modes and their slopes", "known_error": "In our tests on 14 insulators without moments, half of 62 measured slopes, all under 10 cm⁻¹ per GPa, were met within 0.4, and nine in ten within 1.1."}, "notes": ["A Grüneisen parameter is −d ln ν/d ln V, and a slope is that times the frequency over the bulk modulus, both at zero pressure and 0 K.", "In our tests, two codes' Grüneisen parameters differed by up to 0.15 for lines above 170 cm⁻¹, and mostly by up to 0.4 for those from 90 to 150, and none under 90 was compared. For a line near 90 cm⁻¹ that pressure softens fast, they were −5.9 and −4.4.", "Polar modes are taken at their transverse frequencies.", "The remaining notes are on the crystal's structure and ground state.", "The gap in r²SCAN is typically 20 to 30% too narrow, by our tests."], "values": {"highest_mode_slope_cm-1_per_GPa": 7.9, "highest_mode_gruneisen_parameter": 1.11, "least_gruneisen_parameter_of_modes_from_50_cm-1": 0.1, "modes": [{"frequency_cm-1": 110, "symmetry": "E", "allowed_in": "Raman and infrared", "gruneisen_parameter": 0.1, "slope_cm-1_per_GPa": 0.3, "kinetic_energy_and_motion": "Zn 39%, S 31%, Ga 30%"}, {"frequency_cm-1": 112, "symmetry": "B", "allowed_in": "Raman and infrared", "gruneisen_parameter": 0.6, "slope_cm-1_per_GPa": 1.4, "kinetic_energy_and_motion": "Zn 53%, Ga 35%"}, {"frequency_cm-1": 140, "symmetry": "E", "allowed_in": "Raman and infrared", "gruneisen_parameter": 0.3, "slope_cm-1_per_GPa": 0.7, "kinetic_energy_and_motion": "Ga 59%, S 27%"}, {"frequency_cm-1": 172, "symmetry": "B", "allowed_in": "Raman and infrared", "gruneisen_parameter": 0.17, "slope_cm-1_per_GPa": 0.6, "kinetic_energy_and_motion": "Ga 59%, S 40%"}, {"frequency_cm-1": 231, "symmetry": "A", "allowed_in": "Raman", "gruneisen_parameter": 1.28, "slope_cm-1_per_GPa": 5.8, "kinetic_energy_and_motion": "S 100%"}, {"frequency_cm-1": 258, "symmetry": "E", "allowed_in": "Raman and infrared", "gruneisen_parameter": 1.32, "slope_cm-1_per_GPa": 6.7, "kinetic_energy_and_motion": "S 59%, Zn 26%, Ga 15%; stretches Zn–S"}, {"frequency_cm-1": 277, "symmetry": "B", "allowed_in": "Raman and infrared", "gruneisen_parameter": 1.09, "slope_cm-1_per_GPa": 5.9, "kinetic_energy_and_motion": "S 44%, Ga 31%, Zn 25%; stretches Zn–S"}, {"frequency_cm-1": 319, "symmetry": "A", "allowed_in": "Raman", "gruneisen_parameter": 0.9, "slope_cm-1_per_GPa": 5.6, "kinetic_energy_and_motion": "S 100%; stretches Zn–S and Ga–S"}, {"frequency_cm-1": 323, "symmetry": "E", "allowed_in": "Raman and infrared", "gruneisen_parameter": 0.91, "slope_cm-1_per_GPa": 5.8, "kinetic_energy_and_motion": "S 63%, Ga 35%; stretches Ga–S"}, {"frequency_cm-1": 340, "symmetry": "B", "allowed_in": "Raman and infrared", "gruneisen_parameter": 0.61, "slope_cm-1_per_GPa": 4.1, "kinetic_energy_and_motion": "S 82%, Ga 16%; stretches Ga–S"}, {"frequency_cm-1": 357, "symmetry": "E", "allowed_in": "Raman and infrared", "gruneisen_parameter": 0.75, "slope_cm-1_per_GPa": 5.2, "kinetic_energy_and_motion": "S 81%, Ga 19%; stretches Ga–S"}, {"frequency_cm-1": 358, "symmetry": "A", "allowed_in": "Raman", "gruneisen_parameter": 0.65, "slope_cm-1_per_GPa": 4.5, "kinetic_energy_and_motion": "S 100%; stretches Ga–S"}, {"frequency_cm-1": 366, "symmetry": "B", "allowed_in": "Raman and infrared", "gruneisen_parameter": 1.11, "slope_cm-1_per_GPa": 7.9, "kinetic_energy_and_motion": "S 83%, Ga 17%; stretches Ga–S"}], "bulk_modulus_GPa": 51, "percent_change_of_axes_for_1_percent_of_volume": {"a": 0.37, "c": 0.26}}, "structure": {"cell": {"a": 5.311, "c": 10.399}, "sites": [["Zn", "2a", 0, 0, 0], ["Ga", "2b", 0, 0, 0.5], ["Ga", "2c", 0, 0.5, 0.25], ["S", "8g", 0.241, 0.2503, 0.6301]], "relaxed_in": "r²SCAN", "starting_structure": "a calculated one from the Materials Project"}, "ground_state": {"method": "r²SCAN", "program": "dft", "energy_above_hull_meV_per_atom": 0, "magnetic_order": "none"}, "notes_on_the_results": {"notes": ["A separate calculation of its harmonic spectrum, by frozen waves, found no imaginary mode at its own wavevectors."]}, "run_times": {"this_property": ["r²SCAN relaxation in a fixed cell, 4 runs (7 atoms, 245 k-points): from 11 s (1 step) to 18 s (2 steps) on 4 vCPUs (AMD EPYC), summing to 65 s.", "r²SCAN relaxation in a fixed cell (7 atoms, 245 k-points, 1 step): 6 s on 16 vCPUs (AMD EPYC).", "r²SCAN DFPT Γ-point phonons with their ground state, 3 runs (7 atoms, 5×5×5 k-mesh): 13 to 14 s each on 16 vCPUs (AMD EPYC), summing to 41 s.", "Together these used 17 vCPU-minutes."]}}